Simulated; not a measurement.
{"formula": "CaSnSiO5", "space_group": "C2/c", "property": "the elastic constants, and the bulk, shear and Young's moduli", "method": {"name": "small strains, starting from the crystal as relaxed in BLYP", "program": "our DFT code", "run_in": "BLYP", "as_run": ["Our DFT code strained the relaxed crystal, in BLYP."], "by_quantity": ["bulk modulus: BLYP, Hill's mean"], "in_general": "The cell is strained slightly along each independent direction, its atoms are relaxed, and the elastic constants are read from the stresses, in the ground state's own method and magnetic order. The moduli are Hill's means for a dense polycrystal at 0 K. They say how a perfect crystal gives at first, and nothing of when it yields or breaks. Our DFT code, VASP or ABINIT gives the forces and stresses, and our own scripts fit the constants to them. Outside our DFT code they also relax the atoms, and they correct VASP's stress for its cutoff."}, "notes": ["Our DFT code strained the relaxed crystal, in BLYP."], "values": {"bulk_modulus_in_GPa": 102, "shear_modulus_in_GPa": 53, "Young's_modulus_in_GPa": 135}, "structure": {"cell": {"a": 6.884, "b": 9.042, "c": 7.342, "beta": 113.93}, "sites": [["Ca", "4e", 0, 0.3354, 0.25], ["Sn", "4a", 0, 0, 0], ["Si", "4e", 0, 0.6794, 0.25], ["O", "4e", 0, 0.0875, 0.25], ["O", "8f", 0.1051, 0.2158, 0.627], ["O", "8f", 0.1749, 0.4364, 0.9068]], "relaxed_in": "BLYP", "starting_structure": "a measured one from the Crystallography Open Database"}, "notes_on_the_results": {"notes": ["Elastic constants in GPa (atoms relaxed under strains of about 1%, x along a and y in the plane of a and b): C₁₁ = 136, C₁₂ = 62.5, C₁₃ = 52.3, C₂₂ = 279, C₂₃ = 76.5, C₃₃ = 182, C₄₄ = 38.8, C₅₅ = 73.6, C₆₆ = 40.6, C₁₅ = 28.1, C₂₅ = 2.8, C₃₅ = −11.2, C₄₆ = 10.1.", "A polycrystal, by Hill's mean: bulk modulus 102 GPa, shear modulus 52.7 GPa, Young's modulus 135 GPa, Poisson's ratio 0.28."]}, "run_times": {"this_calculation": ["Our DFT code, BLYP relaxation in a fixed cell for the elastic constants, 9 runs (16 atoms, 100 k-points): from 7 s (5 steps) to 20 s (7 steps) on 16 vCPUs, summing to 1.8 min."]}}